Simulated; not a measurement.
{"formula": "Ba3Ga2", "space_group": "C2/c", "property": "plasma frequency and Fermi velocity", "method": {"name": "r²SCAN", "program": "The DFT code and BoltzTraP2 26.3.1", "known_error": "In our tests on 28 metals, its plasma frequencies missed the measured ones by 13% in the median and were mostly too high, most of all in the magnets Fe and FeSn, at 1.7 and 2.6 times the measured."}, "notes": ["BoltzTraP2 interpolated the bands from 3375 irreducible k-points. The sums over the Fermi surface are at 300 K, without spin–orbit coupling. The plasma frequency is Drude's, unscreened. All electrons are taken to have one mean free path λ, which isn't calculated. Correlations that make electrons heavier are left out."], "caution": "The crystal's structure or ground state is in some doubt; see the notes after the results.", "structure": {"cell": {"a": 8.995, "b": 9.195, "c": 9.419, "beta": 108.56}, "sites": [["Ba", "4e", 0, 0.1608, 0.25], ["Ba", "8f", 0.2049, 0.4616, 0.9618], ["Ga", "8f", 0.0918, 0.2094, 0.6725]], "relaxed_in": "r²SCAN", "starting_structure": "a calculated one, made by putting other elements into a structure from the Materials Project or the Crystallography Open Database and relaxing it with the learned potential PET-OMat"}, "values": {"plasma_frequency_eV": 1.51, "rms_fermi_velocity_1e5_m_per_s": 2.49, "resistivity_times_mean_free_path_1e-16_ohm_m2": 58.6, "lowest_plasma_frequency_eV": 1.33, "highest_plasma_frequency_eV": 1.82, "resistivity_times_mean_free_path_along_best_axis_1e-16_ohm_m2": 43.6, "resistivity_times_mean_free_path_along_worst_axis_1e-16_ohm_m2": 73.6}, "ground_state": {"method": "r²SCAN", "program": "dft", "energy_above_hull_meV_per_atom": 0, "magnetic_order": "none"}, "notes_on_the_results": {"notes": ["The plasma frequency is 1.82 eV at 18° from a, 1.34 along b and 1.33 at 18° from the normal to the ab plane, with a root mean square of 1.51. On their own k-mesh, these sums have 0.52 states per eV and atom at the Fermi level.", "The resistivity times λ is 43.6 × 10⁻¹⁶ Ω m² at 13° from [10−1], 67.9 at 10° from [101] and 73.6 along b, with a harmonic mean of 58.6.", "The remaining notes are on the crystal's structure and ground state.", "Learned potentials relaxed some other structures of this formula and put them higher, and DFT didn't calculate them, so one may still be lower."]}, "run_times": {"this_property": ["r²SCAN single point with band energies, 10 runs (10 atoms, 147 k-points): from 12 s (bands at 72 k-points) to 63 s (bands at 1,687 k-points) on 16 vCPUs (AMD EPYC), summing to 5.0 min.", "BoltzTraP2, band interpolation and Boltzmann transport, 4 runs (10 atoms, 6 bands): from 3 s (172 irreducible k-points) to 7 s (1,272 irreducible k-points) on 4 vCPUs (Intel Xeon), summing to 17 s.", "BoltzTraP2, band interpolation and Boltzmann transport (10 atoms, 6 bands, 3,375 irreducible k-points): 38 s on 32 vCPUs (AMD EPYC).", "Together these used 1.7 vCPU-hours."]}}